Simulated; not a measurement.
{"formula": "Mg11Mn2O13", "space_group": "Immm", "property": "orbital make-up of the electronic states", "method": {"name": "r²SCAN+U (U = 1.7 eV on Mn), with Löwdin's projections of the states", "program": "our DFT code", "known_error": "In our tests on eleven compounds of Cr to Ni, VASP's U, which acts on other orbitals than our DFT code's, gave the d states 1 to 9 points more of the valence edge, in one made the lowest empty state another band's, and moved the d states' centre up by up to 0.4 eV and the anion's p down by up to 0.6 in the five where those were compared, while another choice of orbitals often changes a share by 10 to 60% of itself."}, "notes": ["Our DFT code projects the states on free atoms' orbitals, made orthogonal by Löwdin's method, and our own script averages over energy, so counts and shares are approximate.", "A shell's centre is the mean energy of the middle 80% of its filled states, over all its element's atoms, and its marks are the means around their 10% and 90% points. Its count includes its share of the bonds, so a formally empty shell has one too.", "What a shell has below the lowest energy that is counted, as in the 2s bands of N, O and F, is left out, so its count can be short.", "Energies are from the valence-band top, and states are counted down to −12 eV. A shell may have gaps between its marks, so its centre is a mean and needn't be a level. Weight in a distant band can pull a mark far out, and the centre too.", "The U lowers the filled states of the shell that it acts on and raises the empty ones, so these figures depend on its size.", "The shares of the highest filled and the lowest empty state are means over any states that are degenerate with them. Those within 0.3 eV can differ, since a flatter band nearby can outweigh that state.", "The remaining notes are on the crystal's structure and ground state.", "In our tests on oxides of divalent Mn or Ni, the gap in r²SCAN with a U was mostly too narrow, by up to 1.8 eV.", "r²SCAN+U can choose the wrong magnetic order, or give one to a crystal that really has none."], "caution": "Some of these results are doubtful; see the notes after them.", "values": {"filled_shells": {"Mn 3d": {"electrons_per_atom": 5.2, "centre_eV": -2.6, "lower_mark_eV": -5.4, "upper_mark_eV": -0.2}, "O 2p": {"electrons_per_atom": 5.5, "centre_eV": -3.81, "lower_mark_eV": -5.7, "upper_mark_eV": -2.3}}, "shares_within_0.3_eV_of_the_valence_band_top_percent": {"Mn 3d": 55, "O 2p": 41, "the rest": 4}, "shares_within_0.3_eV_of_the_conduction_band_bottom_percent": {"O 2p": 5, "Mn 3d": 1, "the rest": 94}, "shares_of_the_highest_filled_state_percent": {"Mn 3d": 53, "O 2p": 44, "the rest": 3}, "shares_of_the_lowest_empty_state_percent": {"O 2p": 1, "Mn 3d": 1, "the rest": 98}}, "structure": {"cell": {"a": 2.995, "b": 4.248, "c": 39.133}, "sites": [["Mg", "2a", 0, 0, 0], ["Mg", "4i", 0, 0, 0.0755], ["Mg", "4i", 0, 0, 0.2314], ["Mg", "4i", 0, 0, 0.3072], ["Mg", "4i", 0, 0, 0.3861], ["Mg", "4i", 0, 0, 0.4621], ["Mn", "4i", 0, 0, 0.1534], ["O", "2d", 0.5, 0, 0.5], ["O", "4j", 0.5, 0, 0.0377], ["O", "4j", 0.5, 0, 0.1123], ["O", "4j", 0.5, 0, 0.1946], ["O", "4j", 0.5, 0, 0.2695], ["O", "4j", 0.5, 0, 0.3467], ["O", "4j", 0.5, 0, 0.4239]], "relaxed_in": "r²SCAN+U (U = 1.7 eV on Mn)", "starting_structure": "a calculated one from the Materials Project"}, "ground_state": {"method": "r²SCAN+U", "program": "our DFT code", "energy_above_hull_meV_per_atom": 13, "magnetic_order": "antiferromagnetic"}, "notes_on_the_results": {"notes": ["The rest of the states lies in shells that aren't named, such as most elements' outer s, or in no orbital, as between the atoms. At the conduction-band bottom it is so large that the named shells are a poor description. Most metals' empty p shells aren't projected on, so their neighbours' counts and shares take in part of that weight."]}, "run_times": {"this_property": ["Our DFT code, r²SCAN+U single point with density of states (52 atoms, 5×5×5 k-mesh, 12×12×12 k-mesh for the density of states, spin-polarised): 9.2 min on 16 vCPUs (AMD EPYC)."]}}